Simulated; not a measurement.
{"formula": "Ti5C4O", "space_group": "R-3m", "property": "orbital make-up of the electronic states", "method": {"name": "r²SCAN, with Löwdin's projections of the states", "program": "our DFT code", "known_error": "In our tests on 61 crystals, our DFT code and VASP agreed within 0.05 eV on a centre and 1 point on a share nine times in ten, but another choice of orbitals often changes a share by 10 to 60% of itself, and typically moves a centre by 0.1 eV, or by 0.3 for an early metal's d and 0.7 for a metal's p."}, "notes": ["Our DFT code projects the states on free atoms' orbitals, made orthogonal by Löwdin's method, and our own script averages over energy, so counts and shares are approximate.", "A shell's centre is the mean energy of the middle 80% of its filled states, over all its element's atoms, and its marks are the means around their 10% and 90% points. Its count includes its share of the bonds, so a formally empty shell has one too.", "What a shell has below the lowest energy that is counted, as in the 2s bands of N, O and F, is left out, so its count can be short.", "Energies are from the Fermi level, and states are counted down to −12 eV. A shell may have gaps between its marks, so its centre is a mean and needn't be a level. Weight in a distant band can pull a mark far out, and the centre too.", "Densities of states are of both spins, and are converged to about 5%, except beside narrow peaks and in dips. Those at the Fermi level are averaged over about 0.1 eV, so beside a steep edge they take in its tail.", "The rest of the states lies in shells that aren't named, such as most elements' outer s, or in no orbital, as between the atoms. Most metals' empty p shells aren't projected on, so their neighbours' counts and shares take in part of that weight."], "caution": "The crystal's structure or ground state is in some doubt; see the notes after the results.", "values": {"filled_shells": {"Ti 3d": {"electrons_per_atom": 2.7, "centre_eV": -3.69, "lower_mark_eV": -8.8, "upper_mark_eV": -1.1}, "C 2p": {"electrons_per_atom": 3.4, "centre_eV": -3.64, "lower_mark_eV": -5.3, "upper_mark_eV": -2.1}, "O 2p": {"electrons_per_atom": 5.0, "centre_eV": -6.94, "lower_mark_eV": -7.9, "upper_mark_eV": -4.9}}, "states_at_the_fermi_level_per_eV_per_atom": 0.42, "mean_states_per_eV_per_atom_in_ranges_from_the_fermi_level": {"−1.5 to 0 eV": 0.16, "−0.3 to 0 eV": 0.27, "0 to 0.3 eV": 0.49, "0 to 1.5 eV": 0.58}, "shares_at_the_fermi_level_percent": {"Ti 3d": 73, "C 2p": 22, "O 2p": 3, "the rest": 3}, "states_at_the_fermi_level_per_eV_per_atom_of_its_element": {"Ti 3d": 0.62, "C 2p": 0.23, "O 2p": 0.12}}, "structure": {"cell": {"a": 3.058, "c": 37.432}, "sites": [["Ti", "3a", 0, 0, 0], ["Ti", "6c", 0, 0, 0.2031], ["Ti", "6c", 0, 0, 0.3988], ["C", "6c", 0, 0, 0.1011], ["C", "6c", 0, 0, 0.2999], ["O", "3b", 0, 0, 0.5]], "relaxed_in": "r²SCAN", "starting_structure": "a calculated one, made by putting other elements into a structure from the Materials Project or the Crystallography Open Database and relaxing it with the learned potential PET-OMat"}, "ground_state": {"method": "r²SCAN", "program": "our DFT code", "energy_above_hull_meV_per_atom": 38, "magnetic_order": "none"}, "notes_on_the_results": {"notes": ["Within 1.5 eV of the Fermi level the density of states, per eV and atom and averaged over about 0.1 eV, is highest (0.74) at the upper end of that range. Within 1.5 eV of the Fermi level it is lowest (0.11) at −0.75 eV.", "The remaining notes are on the crystal's structure and ground state.", "Another structure of this formula, one built by analogy with a form of Hf₅C₄O, in space group C2/m, lies 31 meV per atom below the crystal."]}, "run_times": {"this_property": ["Our DFT code, r²SCAN single point with density of states (10 atoms, 13×13×13 k-mesh, 25×25×25 k-mesh for the density of states): 39 s on 16 vCPUs (AMD EPYC)."]}}